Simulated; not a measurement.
{"formula": "KPO3", "space_group": "Pnma", "property": "electric field gradients and quadrupole couplings", "method": {"name": "r²SCAN", "program": "dft", "known_error": "In our tests on 74 crystals, 83 quadrupole couplings of various elements lay typically 10% from the measured ones, and within 25% four times in five, though small ones can be far off."}, "notes": ["The gradients are for atoms at rest. Vzz is the tensor's principal value of largest size. A coupling is the size of eQVzz/h, for the isotope's tabulated quadrupole moment Q (Stone, IAEA, INDC(NDS)-0833, 2021). A site's number counts its element's sites in the structure's order.", "The remaining notes are on the crystal's structure and ground state.", "The gap in r²SCAN is typically 20 to 30% too narrow, by our tests."], "caution": "Some of these results are doubtful; see the notes after them.", "values": {"sites": {"K": {"Vzz_1e21_V_per_m2": 2.21, "asymmetry": 0.88, "Vzz_axis": "along c", "isotope": "39K", "quadrupole_coupling_size_MHz": 3.23, "highest_NQR_line_MHz": 1.81}, "P": {"Vzz_1e21_V_per_m2": -8.44, "asymmetry": 0.58}, "O1": {"Vzz_1e21_V_per_m2": 13.1, "asymmetry": 0.52, "isotope": "17O", "quadrupole_coupling_size_MHz": 8.09, "highest_NQR_line_MHz": 2.32}, "O2": {"Vzz_1e21_V_per_m2": 7.58, "asymmetry": 0.18, "isotope": "17O", "quadrupole_coupling_size_MHz": 4.69, "highest_NQR_line_MHz": 1.4}}}, "structure": {"cell": {"a": 4.451, "b": 5.832, "c": 12.434}, "sites": [["K", "4c", 0.2234, 0.25, 0.0918], ["P", "4c", 0.3286, 0.25, 0.8275], ["O", "4c", 0.1768, 0.25, 0.7094], ["O", "8d", 0.2316, 0.53, 0.384]], "relaxed_in": "r²SCAN", "starting_structure": "a calculated one from the Materials Project"}, "ground_state": {"method": "r²SCAN", "program": "dft", "energy_above_hull_meV_per_atom": 13, "magnetic_order": "none"}, "notes_on_the_results": {"notes": ["Where the asymmetry is near 1, Vzz's sign and axis say little.", "The remaining notes are on the crystal's structure and ground state.", "The crystal lies 13 meV per atom above another structure of this formula, one from the Materials Project in space group P2_1/c."]}, "run_times": {"this_property": ["r²SCAN single point with electric field gradients (20 atoms, 120 k-points): 20 s on 4 vCPUs (AMD EPYC)."]}}